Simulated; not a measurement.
{"formula": "LuTiF6", "space_group": "Immm", "property": "band gap", "method": {"name": "HSE06, without phonons or spin–orbit coupling", "program": "dft", "known_error": "In our tests on 44 magnetic insulators of 3d metals, HSE06 missed the measured gap, mostly an edge of absorption, by 0.7 eV on average, and was usually too wide."}, "notes": ["The least direct gap is taken within one spin.", "Excitations within a partly filled d shell can absorb light far below this gap.", "HSE06 with spin–orbit coupling isn't set up here for magnets.", "Spin–orbit coupling, which is left out, may change this gap.", "Coordinates of k are in the reciprocal axes of the conventional cell.", "The remaining notes are on the crystal's structure and ground state.", "r²SCAN+U can choose the wrong magnetic order, or give one to a crystal that really has none.", "A U can give moments to a compound with one d electron that really has none, as it does the metal SrVO₃, and VO₂, whose ions really pair.", "With a U, an order of the d orbitals can distort a crystal far more than it really does."], "caution": "The crystal's structure or ground state is in some doubt; see the notes after the results.", "values": {"band_gap_eV": 3.12, "gap_type": "indirect, but nearly direct", "valence_top_at": "zone-boundary point k = (0, 0, 1)", "conduction_bottom_at": "Γ", "least_direct_gap_eV": 3.15, "least_direct_gap_at": "zone-boundary point k = (0, 0, 1)", "band_gap_with_spin_orbit_eV": null, "sizes_of_the_largest_moments_within_atomic_spheres_μB": {"Ti": 0.73}}, "structure": {"cell": {"a": 5.725, "b": 5.872, "c": 8.235}, "sites": [["Lu", "2a", 0, 0, 0], ["Ti", "2c", 0.5, 0.5, 0], ["F", "4i", 0, 0, 0.2574], ["F", "8n", 0.2632, 0.2575, 0]], "relaxed_in": "r²SCAN+U (U = 1.4 eV on Ti)", "starting_structure": "a calculated one, made by putting other elements into a structure from the Materials Project or the Crystallography Open Database and relaxing it with the learned potential PET-OMat"}, "ground_state": {"method": "r²SCAN+U", "program": "dft", "energy_above_hull_meV_per_atom": 42, "band_gap_eV": 1.84, "magnetic_order": "ferromagnetic", "kind_of_order_is_decided_in_this_method": false}, "notes_on_the_results": {"notes": ["Both edges belong to the majority spin.", "The remaining notes are on the crystal's structure and ground state.", "The crystal's relaxation began in space group Fm-3m with 8 atoms in the primitive cell, and didn't keep that symmetry.", "The magnetic order is undecided, since the lowest states are too close to rank with confidence.", "The gap depends on the order: in r²SCAN+U and on the same k-points, another state, with opposed spins and no net moment, has a gap that is 0.06 eV wider."]}, "run_times": {"this_property": ["HSE06 single point with band energies (8 atoms, 48 k-points, bands at 3 k-points, spin-polarised): 8 s on 16 vCPUs (AMD EPYC)."]}}